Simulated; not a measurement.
{"formula": "Y3Mg2CrS8", "space_group": "R-3m", "property": "relaxed structure and formation energy", "method": {"name": "r²SCAN", "program": "dft", "known_error": "On compounds other than oxides and halides in our tests, it missed measured formation enthalpies by 0.06 eV per atom and volumes by 1.6% on average. Its competing phases and elements may have used one too. Put on one zero, their energies agreed within 0.13 meV per atom in nine of ten, but about one magnetic run in fifty ended in another state."}, "notes": ["A learned potential took the relaxation's first steps, and DFT finished it. No distortion of lower symmetry was looked for, except any that an order of spins or orbitals brings, so the crystal may be unstable against one.", "The hull is built from a list of measured and predicted phases of these elements, in the same method. Most of those were relaxed by a learned potential and then loosely by DFT, which in a few left the potential's cell as it was.", "In our tests the cohesive energies of 22 transition metals missed by 0.4 eV per atom on average, and a compound carries its elements' errors in proportion.", "A label such as S1 counts that element's sites, in the structure's order.", "Our list of phases has no other structure of this formula, so none was compared.", "The relaxed crystal is itself among the listed phases, one from the Materials Project.", "Its gap is called direct or indirect in the zone of the magnetic cell, which is twice as large as the crystal's primitive cell and folds its bands.", "r²SCAN can choose the wrong magnetic order, or give one to a crystal that really has none."], "caution": "Some of these results are doubtful; see the notes after them.", "values": {"formation_energy_eV_per_atom": -1.901, "energy_above_hull_meV_per_atom": 60, "cohesive_energy_eV_per_atom": 4.97, "band_gap_eV": 1.65, "gap_is_direct": false, "least_direct_gap_eV": 1.8, "density_g_per_cm3": 3.19, "volume_Å3_per_atom": 23.22, "magnetic_order": "antiferromagnetic", "kind_of_order_is_decided_in_this_method": true, "net_moment_μB_per_formula_unit": 0.0, "dimensions_of_bonding": 3, "is_polar": false, "nearest_neighbours_Å": {"Mg–S": 2.41, "Cr–S": 2.52, "Y–S": 2.68}, "neighbours": {"Y": "6 S (2 at 2.68 and 4 at 2.73 Å) [YS₆ octahedron, angles 82 to 98°]", "Mg": "4 S (1 at 2.41 and 3 at 2.51 Å) [MgS₄ tetrahedron, angles 106 to 113°]", "Cr": "6 S at 2.52 Å [CrS₆ octahedron]", "S1": "1 Mg at 2.41 Å and 3 Y at 2.68 Å", "S2": "1 Mg at 2.51 Å, 1 Cr at 2.52 Å and 2 Y at 2.73 Å"}, "shortest_distances_of_other_pairs_Å": {"Y–Cr": 3.84, "Y–Y": 3.88}, "lowest_mixture_of_other_formulas": [{"formula": "Y2S3", "space_group": "Ia-3", "share_of_atoms": 0.536, "formation_energy_eV_per_atom": -2.408, "structure_is_by_analogy": true}, {"formula": "MgCr2S4", "space_group": "Fd-3m", "share_of_atoms": 0.25, "formation_energy_eV_per_atom": -1.248, "structure_is_from": "the Materials Project"}, {"formula": "MgS", "space_group": "Fm-3m", "share_of_atoms": 0.214, "formation_energy_eV_per_atom": -1.677, "structure_is_from": "the Materials Project"}], "energy_above_that_mixture_meV_per_atom": 60}, "structure": {"cell": {"a": 7.756, "c": 18.717}, "sites": [["Y", "9d", 0.5, 0, 0.5], ["Mg", "6c", 0, 0, 0.3741], ["Cr", "3a", 0, 0, 0], ["S", "6c", 0, 0, 0.2455], ["S", "18h", 0.1533, 0.8467, 0.0771]], "relaxed_in": "r²SCAN", "before_relaxation": {"source": "a calculated one from the Materials Project", "space_group": "R-3m", "cell": {"a": 7.792, "c": 18.746}, "sites": [["Y", "9d", 0.5, 0, 0.5], ["Mg", "6c", 0, 0, 0.3744], ["Cr", "3a", 0, 0, 0], ["S", "6c", 0, 0, 0.2456], ["S", "18h", 0.1528, 0.8472, 0.0768]]}}, "notes_on_the_results": {"notes": ["Through its 6 S, Y shares edges with 4 Y and 2 Cr, and corners with 6 Mg. Through its 4 S, Mg shares corners with 9 Y and 3 Cr. Through its 6 S, Cr shares edges with 6 Y, and corners with 6 Mg.", "The formation energy is relative to hcp Y (ferromagnetic in r²SCAN, unlike the real metal; the moments lower that metal by about 40 meV per Y atom), hcp Mg, antiferromagnetic bcc Cr and orthorhombic S₈.", "The Y₂S₃ in the mixture lies 9 meV per atom below a measured form, which is in space group P2_1/m (COD 4030479).", "Without a U, the gap in r²SCAN of a compound with moments on an open d shell can be several times too narrow."]}, "run_times": {"relaxation_and_ground_state": ["The learned potential PET-OMat, first guess at the structure, which DFT may not use (14 atoms): 14 s on 4 vCPUs (AMD EPYC).", "r²SCAN single point, 8 runs: from 3 s (14 atoms, 3×3×3 k-mesh, light settings) to 19 s (28 atoms, 25 k-points, spin-polarised, light settings) on 4 vCPUs, summing to 1.7 min.", "r²SCAN single point, 4 runs (28 atoms, spin-polarised): from 10 s to 37 s (both of those: 64 k-points) on 16 vCPUs, summing to 80 s.", "r²SCAN relaxation (14 atoms, 3×3×3 k-mesh, spin-polarised, 5 steps): 9 s on 16 vCPUs (Intel Xeon).", "r²SCAN single point with band energies (28 atoms, 64 k-points, bands at 68 k-points, spin-polarised): 4 s on one H100 GPU.", "r²SCAN single point with band energies (28 atoms, 64 k-points, bands at 21 k-points, spin-polarised): 3.7 min on 4 vCPUs (Intel Xeon Platinum 8375C).", "Together these used 46 vCPU-minutes and 4 s of an H100."]}}